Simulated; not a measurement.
{"formula": "CsTbCdSe3", "space_group": "Cmcm", "property": "an insulator's quasiparticle gap, as photoemission measures it", "method": {"name": "G₀W₀, starting from the crystal as relaxed in r²SCAN+rVV10", "program": "dft", "settings": {"start": "PBE"}, "as_run": ["G₀W₀ from PBE, by the DFT code, on the structure that r²SCAN+rVV10 relaxed in the DFT code, with the screening's full dependence on frequency and without spin–orbit coupling or phonons."], "by_quantity": ["band gap, least direct gap: G₀W₀ from PBE"], "in_general": "One step of many-body perturbation theory corrects a starting functional's band edges for screened exchange and correlation. Excitons, phonons and spin–orbit coupling, which usually lower absorption edges, are left out. Started from r²SCAN it averaged 0.1 eV above 24 simple solids' measured gaps, and started from HSE06 0.3, scattering by 0.2. From r²SCAN, shallow filled d levels left gaps too narrow, by 1.4 eV in CuCl and 0.5 in ZnO, probably partly because our basis is incomplete. The DFT code calculates the quasiparticle levels. Our own scripts extrapolate them in plane waves and k-points, interpolate the corrections onto the crystal's denser bands, and for heavy atoms may estimate spin–orbit coupling from its effect in r²SCAN.", "caveats": ["One step of GW depends on its start. From PBE it usually leaves gaps too narrow, most with shallow filled d levels, or where it more than doubles PBE's gap.", "Our PAW files hold the 4f electrons of Tb in the core, as those of a trivalent ion, so its 4f moments and levels are left out unless a method treats that shell by name."]}, "notes": ["G₀W₀ from PBE, by the DFT code, on the structure that r²SCAN+rVV10 relaxed in the DFT code, with the screening's full dependence on frequency and without spin–orbit coupling or phonons.", "The 4f electrons of Tb are held in the core, so this is the gap between the other bands, and any 4f level inside it is missed. There is no harder PAW file with that core, so every run has the usual one for Tb."], "values": {"band_gap_by_G₀W₀_from_PBE_in_eV": 3.4, "least_direct_gap_by_G₀W₀_from_PBE_in_eV": 3.4, "excess_of_the_least_direct_gap_over_the_band_gap_by_G₀W₀_from_PBE_in_eV": 0}, "structure": {"cell": {"a": 4.254, "b": 15.818, "c": 11.094}, "sites": [["Cs", "4c", 0, 0.257, 0.25], ["Tb", "4a", 0, 0, 0], ["Cd", "4c", 0, 0.5427, 0.25], ["Se", "4c", 0, 0.9405, 0.25], ["Se", "8f", 0, 0.3787, 0.5449]], "relaxed_in": "r²SCAN+rVV10", "starting_structure": "a measured one from the Crystallography Open Database"}, "notes_on_the_results": {"notes": ["Band gap by G₀W₀: 3.40 eV, direct, at Γ. In r²SCAN+rVV10 the conduction-band bottom lies elsewhere, at the zone-boundary point k = (0, 1, 0). G₀W₀ puts the band there 0.30 eV above its own bottom. Here k is in the reciprocal axes of the conventional cell.", "In PBE, G₀W₀'s two edge states lie 2.15 eV apart. With bare exact exchange in place of PBE's exchange and correlation they would lie 8.6 eV apart, so screening takes back 5.2 eV. The quasiparticles' weights Z are 0.77 at the top and 0.80 at the bottom.", "Convergence: 20 k-points, with the screening and the empty bands cut off at 100 eV, give an unconverged 3.24 eV. Extrapolating the mesh, from 10 and 20 points, changes that by +0.02 eV. Extrapolating the basis, by runs with harder PAW files and cutoffs of up to 260 eV on a coarser mesh, and by a remainder that is fitted to higher cutoffs in small cells, changes it by +0.14 eV. The numerical error is about ±0.06 eV, mostly from the basis."], "on_the_method": {"caveats": ["The numerical error is about ±0.06 eV, mostly from the basis."], "uncertainty_of_the_calculation": {"band gap": "0.06 eV"}}}, "run_times": {"this_calculation": ["G₀W₀@PBE quasiparticle energies with their ground state, 3 runs (12 atoms): from 3.2 min (4 k-points, 936 bands, 100 eV screening cutoff) to 14 min (10 k-points, 936 bands, 100 eV screening cutoff) on 4 vCPUs (AMD EPYC), summing to 22 min.", "G₀W₀@PBE quasiparticle energies with their ground state, 2 runs (12 atoms): 3.3 min (4 k-points, 1,884 bands, 165 eV screening cutoff) and 6.6 min (20 k-points, 936 bands, 100 eV screening cutoff) on 16 vCPUs (AMD EPYC).", "G₀W₀@PBE quasiparticle energies with their ground state (12 atoms, 4 k-points, 3,641 bands, 260 eV screening cutoff): 13 min on 60 vCPUs (AMD EPYC).", "r²SCAN+rVV10 single point with band energies (12 atoms, 24 k-points, bands at 8 k-points): 16 s on 4 vCPUs (AMD EPYC).", "Together these used 17 vCPU-hours."]}}